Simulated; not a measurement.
{"material": "amorphous As₃₆Ga₂₈Se₃₆", "nominal_atomic_percent": {"As": 36.0, "Ga": 28.0, "Se": 36.0}, "how_its_cells_were_made": "A learned potential (a NEP) cooled 6 melts of about 100 atoms (starting temperature 1200 K) at 0.7 K/ps, under 0.3 GPa, and another, PET-MAD, annealed them. VASP, in r²SCAN+rVV10 without spin, then relaxed each glass's atoms and volume at 0 K. The melts were cooled under a load, which was chosen to bring six trial glasses near their measured densities. So fast a quench leaves more disorder than a real glass has, and the composition may really crystallise or unmix.", "cell": "Number 2 of 6. One cell's values scatter about the glass's.", "atoms_in_the_cell": {"As": 36, "Ga": 28, "Se": 36}, "structure": {"method": "A learned potential's quench, last relaxed in r²SCAN+rVV10 by our DFT code.", "cubic_cell_side_angstrom": 13.634, "positions_angstrom": {"As": [[1.64, 0.45, 3.74], [12.26, 11.3, 3.73], [9.57, 9.65, 9.08], [5.92, 10.27, 1.51], [11.25, 4.91, 11.3], [8.33, 10.81, 3.67], [10.68, 9.59, 11.34], [10.32, 4.69, 0.98], [4.78, 7.87, 8.25], [9.34, 10.18, 5.75], [2.83, 7.35, 1.07], [0.53, 11.69, 2.21], [10.11, 1.74, 9.94], [1.87, 8.5, 3.02], [4.38, 4.39, 9.59], [1.65, 6.94, 8.57], [12.19, 3.07, 9.93], [3.88, 1.57, 3.4], [3.65, 5.75, 7.62], [3.65, 11.44, 1.62], [1.94, 1.57, 11.17], [8.6, 11.9, 8.49], [11.92, 9.96, 8.36], [12.12, 3.17, 1.6], [3.02, 7.46, 4.92], [12.64, 8.61, 10.28], [10.37, 12.26, 6.69], [0.17, 0.12, 0.84], [7.31, 10.25, 7.16], [2.74, 9.24, 8.43], [10.36, 10.62, 2.21], [11.48, 0.79, 1.36], [2.1, 3.48, 9.7], [3.82, 5.83, 11.52], [13.19, 1.75, 11.75], [3.14, 0.81, 7.66]], "Ga": [[2.68, 9.64, 0.21], [10.69, 8.29, 3.06], [7.24, 2.28, 7.58], [5.09, 7.95, 1.8], [6.0, 10.45, 12.72], [2.31, 12.93, 5.86], [1.41, 0.13, 9.25], [5.79, 12.08, 6.73], [5.73, 4.62, 4.63], [9.35, 5.03, 3.23], [7.21, 2.26, 1.41], [4.77, 7.96, 10.7], [8.41, 2.93, 11.24], [12.77, 3.66, 3.92], [2.73, 9.72, 5.95], [6.63, 12.93, 10.04], [0.04, 6.93, 3.56], [13.54, 12.13, 12.6], [5.64, 4.85, 12.86], [1.45, 5.66, 10.73], [11.46, 6.56, 9.5], [12.46, 11.99, 9.58], [8.01, 7.1, 12.56], [11.76, 0.05, 3.67], [7.9, 13.23, 4.03], [3.38, 1.67, 0.96], [0.12, 3.45, 13.38], [11.31, 6.39, 6.25]], "Se": [[13.31, 5.74, 12.37], [7.03, 8.76, 11.18], [13.21, 5.75, 7.89], [4.18, 11.47, 5.03], [10.16, 8.0, 13.1], [4.77, 11.98, 8.9], [6.46, 1.73, 9.88], [9.65, 6.66, 7.93], [5.47, 2.53, 13.39], [0.78, 11.13, 6.21], [11.18, 12.02, 11.77], [1.74, 2.84, 7.4], [12.8, 0.34, 8.35], [3.35, 13.1, 13.51], [9.58, 2.71, 7.84], [9.11, 2.57, 13.58], [7.23, 12.43, 12.22], [5.37, 7.27, 4.26], [6.45, 4.53, 6.89], [3.77, 3.95, 3.5], [0.17, 10.06, 0.26], [13.39, 1.47, 4.9], [12.08, 6.74, 1.76], [10.76, 4.28, 5.12], [8.66, 7.23, 3.74], [7.59, 3.37, 3.54], [0.89, 5.0, 4.59], [6.4, 0.62, 5.89], [1.09, 11.63, 10.5], [2.25, 3.78, 0.6], [9.86, 0.51, 5.17], [12.24, 8.25, 5.11], [6.94, 13.62, 1.93], [7.42, 5.18, 11.07], [3.79, 10.0, 11.67], [6.74, 6.27, 0.85]]}}, "density": {"method": "The volume that VASP's r²SCAN+rVV10 gave after the learned potential's quench.", "known_error": "It was about 4% under the measured density in 32 chalcogenide glasses and films.", "g_per_cm3": 4.91}, "thermal_conductivity": {"method": "Calculated by the harmonic theory of Allen and Feldman, in r²SCAN+rVV10 without spin, by our plane-wave PAW DFT code. That relaxed the cell's atoms again at its volume, to 0.003 eV/Å, and found its force constants by perturbation theory, at 420 eV and Γ. They were interpolated to 4×4×4 wavevectors. The long-ranged forces of the Born charges are left out in this cell, where the filled and empty levels at that k-point, which may be a defect's, lie within 0.5 eV, and the levels there are smeared by 0.05 eV. A mode's diffusivity sums its couplings to the others by the heat flux, and we gave that sum's delta function a Gaussian's standard deviation of 0.5 meV, which is four spacings of the lower half of the modes. The modes have Bose–Einstein statistics, and the structure is frozen at every temperature. Anharmonicity, the long free paths of sound waves, any electrons' heat and a film's interfaces are left out.", "known_error": "It usually reads low, and it failed its check on changes. For about 35 chalcogenide glasses and films at room temperature, it gave a median of about 0.75 of the measured value, and 0.6 to 1.15 for eight in ten. Most bulk selenides read about 0.7, as did Ge₂Sb₂Te₅, the best-measured film, while one laboratory's films and two Te-rich glasses mostly read high. It followed the changes among bulk Ge–Ga–Se glasses, but among like tellurides it did worse than assuming none. Other temperatures are unchecked, and many such glasses soften or crystallise below 600 K.", "at_300_k_w_per_m_k": 0.215, "along_x_y_and_z_at_300_k_w_per_m_k": [0.202, 0.225, 0.217], "by_temperature_w_per_m_k": {"100 K": 0.188, "150 K": 0.203, "200 K": 0.21, "250 K": 0.213, "300 K": 0.215, "400 K": 0.217, "500 K": 0.218, "600 K": 0.219}}, "run_times": ["r²SCAN+rVV10 relaxation, perturbation theory and Allen–Feldman sums in our DFT code (100 atoms): 3,064 s on 16 vCPUs (AMD EPYC)."]}